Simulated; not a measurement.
{"formula": "Ag6InAl2", "space_group": "C2/c", "property": "plasma frequency and Fermi velocity", "method": {"name": "r²SCAN", "program": "The DFT code and BoltzTraP2 26.3.1", "known_error": "In our tests on 28 metals, its plasma frequencies missed the measured ones by 13% in the median and were mostly too high, most of all in the magnets Fe and FeSn, at 1.7 and 2.6 times the measured."}, "notes": ["BoltzTraP2 interpolated the bands from 3872 irreducible k-points. The sums over the Fermi surface are at 300 K, without spin–orbit coupling. The plasma frequency is Drude's, unscreened. All electrons are taken to have one mean free path λ, which isn't calculated. Correlations that make electrons heavier are left out."], "values": {"plasma_frequency_eV": 6.7, "rms_fermi_velocity_1e5_m_per_s": 10.4, "resistivity_times_mean_free_path_1e-16_ohm_m2": 12.3, "lowest_plasma_frequency_eV": 5.98, "highest_plasma_frequency_eV": 7.46, "resistivity_times_mean_free_path_along_best_axis_1e-16_ohm_m2": 10.5, "resistivity_times_mean_free_path_along_worst_axis_1e-16_ohm_m2": 15.0}, "structure": {"cell": {"a": 13.251, "b": 9.757, "c": 4.901, "beta": 97.7}, "sites": [["Ag", "8f", 0.0561, 0.1199, 0.0249], ["Ag", "8f", 0.1204, 0.3633, 0.309], ["Ag", "8f", 0.2295, 0.3769, 0.8516], ["In", "4e", 0, 0.6205, 0.25], ["Al", "8f", 0.165, 0.1227, 0.5907]], "relaxed_in": "r²SCAN", "starting_structure": "a calculated one from the Alexandria database"}, "ground_state": {"method": "r²SCAN", "program": "dft", "energy_above_hull_meV_per_atom": 73, "magnetic_order": "none"}, "notes_on_the_results": {"notes": ["The plasma frequency is 7.46 eV along b, 6.60 at 21° from c and 5.98 at 7° from [101], with a root mean square of 6.70. On their own k-mesh, these sums have 0.28 states per eV and atom at the Fermi level.", "The resistivity times λ is 10.5 × 10⁻¹⁶ Ω m² along b, 12.2 at 22° from c and 15.0 at 8° from [101], with a harmonic mean of 12.3."]}, "run_times": {"this_property": ["r²SCAN single point with band energies, 17 runs (18 atoms, 147 k-points): from 9 s (bands at 76 k-points) to 2.4 min (bands at 478 k-points) on 16 vCPUs, summing to 24 min.", "BoltzTraP2, band interpolation and Boltzmann transport, 4 runs (18 atoms, 9 bands): from 10 s (76 irreducible k-points) to 19 s (1,433 irreducible k-points) on 4 vCPUs (Intel Xeon), summing to 57 s.", "BoltzTraP2, band interpolation and Boltzmann transport (18 atoms, 9 bands, 3,872 irreducible k-points): 46 s on 32 vCPUs (Intel Xeon).", "Together these used 6.8 vCPU-hours."]}}